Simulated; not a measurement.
{"formula": "Co3(PO4)2", "space_group": "P2_1/c", "property": "magnetic ordering temperature, exchange couplings and magnons", "method": {"name": "r²SCAN+U (U = 2.3 eV on Co) fit to collinear orders' energies, with a classical Monte Carlo", "program": "The DFT code and UppASD 6.0.2", "known_error": "On oxides and fluorides with a U it was mostly too low, and came within a quarter of the measured ordering temperature for 7 of 9 in our first test but only 1 of 11 in a second, where it gave 0.1 to 2 times the measured one, and it was far too high for a ferromagnetic iodide."}, "notes": ["These values belong to the calculated collinear order, which may well not be the real one, and another order would have others.", "The couplings are from the energies of collinear orders, with the relaxed crystal held. 23 runs were made, in cells of up to 52 atoms. The k-meshes have 16 to 36 points.", "The model leaves out anisotropy, which can hold a collinear order against a small gain.", "The Curie–Weiss temperature is much rougher than an ordering temperature, and can have the wrong sign where couplings compete.", "A coupling's neighbours are the number of such pairs that an atom of its first site has, on average.", "With the same couplings, quantum spins S would have mean-field and Curie–Weiss temperatures (S + 1)/S times as large as these classical ones.", "With a U the couplings and magnons may still be too strong. Classical spins order too low, which can hide that in the temperature.", "An element's sites are numbered as they come in the structure.", "The remaining notes are on the crystal's structure and ground state.", "In our tests on oxides, the gap in r²SCAN with a U missed measured ones by 0.5 eV on average, and was about as often too wide as too narrow.", "r²SCAN+U can choose the wrong magnetic order, or give one to a crystal that really has none."], "caution": "Some of these results are doubtful; see the notes after them.", "values": {"neel_temperature_K": null, "mean_field_temperature_K": null, "curie_weiss_temperature_K": -18, "model_keeps_the_order": false, "magnon_bandwidth_meV": null, "mean_spins_with_what_they_induce_μB": {"Co1": 3.0, "Co2": 3.0}, "chief_couplings": [{"pair": "Co2–Co2", "distance_Å": 3.03, "neighbours": 1, "spins": "parallel", "J_meV": 4.22}, {"pair": "Co2–Co2", "distance_Å": 4.79, "neighbours": 2, "spins": "opposed", "J_meV": 0.53}, {"pair": "Co2–Co2", "distance_Å": 4.88, "neighbours": 2, "spins": "opposed", "J_meV": 0.29}, {"pair": "Co2–Co2", "distance_Å": 5.07, "neighbours": 4, "spins": "half opposed", "J_meV": -0.62}, {"pair": "Co1–Co2", "distance_Å": 3.17, "neighbours": 2, "spins": "parallel", "J_meV": -1.53}, {"pair": "Co1–Co2", "distance_Å": 3.65, "neighbours": 2, "spins": "opposed", "J_meV": -3.36}, {"pair": "Co1–Co2", "distance_Å": 4.49, "neighbours": 2, "spins": "parallel", "J_meV": -0.93}, {"pair": "Co1–Co2", "distance_Å": 5.36, "neighbours": 2, "spins": "parallel", "J_meV": 0.87}, {"pair": "Co1–Co2", "distance_Å": 5.44, "neighbours": 2, "spins": "parallel", "J_meV": 0.97}, {"pair": "Co1–Co2", "distance_Å": 5.62, "neighbours": 2, "spins": "opposed", "J_meV": -0.79}, {"pair": "Co1–Co1", "distance_Å": 6.08, "neighbours": 4, "spins": "opposed", "J_meV": -0.42}]}, "measured": ["Measured: Curie-Weiss temperature -20 K (magnetic susceptibility)."], "structure": {"cell": {"a": 5.071, "b": 8.379, "c": 8.824, "beta": 120.94}, "sites": [["Co", "2a", 0, 0, 0], ["Co", "4e", 0.0224, 0.1393, 0.6153], ["P", "4e", 0.3393, 0.695, 0.3021], ["O", "4e", 0.1903, 0.6371, 0.7432], ["O", "4e", 0.1893, 0.58, 0.1427], ["O", "4e", 0.2697, 0.6428, 0.4444], ["O", "4e", 0.3132, 0.197, 0.125]], "relaxed_in": "r²SCAN+U (U = 2.3 eV on Co)", "starting_structure": "a measured one from the Crystallography Open Database"}, "ground_state": {"method": "r²SCAN+U", "program": "dft", "energy_above_hull_meV_per_atom": 0, "magnetic_order": "antiferromagnetic"}, "notes_on_the_results": {"notes": ["They are fitted to E = −Σ J e·e over pairs of unit vectors, so a positive J favours parallel spins. There are 16 couplings, out to 6.1 Å, which take in those of longer bonds. Of the couplings, 4 are too small to tell from none, and taken as none. The fit misses the energies by 0.08 meV per spin, where those energies span 6.9 meV per spin. So large a misfit could hide weak couplings that matter, so the results are rough. One of the orders lies 1.2 meV per spin below the calculated order.", "All of one atom's couplings add up to: Co1 +8.76, Co2 +5.86 meV. In such a sum each counts as positive where it favours this order. In the model, parallel spins lie 5.7 meV per spin above this order, with the structure held.", "Cooled in UppASD, the model ends in a spiral or canted state, 1.2 meV per spin below this order. That gain is 25.3% of the cooled state's energy. In that state the Co1–Co2 pairs at 3.17 Å that are parallel in this order have a mean cosine of −0.80, and the Co1–Co2 pairs at 5.44 Å that are parallel in this order have a mean cosine of −0.57.", "In a classical Monte Carlo (UppASD) the cooled state orders at 18 K, against 39 K in mean field. Since that state isn't the collinear order that was calculated, neither of its temperatures is given as a value."]}, "run_times": {"this_property": ["r²SCAN+U single point, 23 runs (spin-polarised): from 27 s (26 atoms, 36 k-points) to 11 min (52 atoms, 16 k-points) on 16 vCPUs, summing to 55 min.", "UppASD, classical Heisenberg Monte Carlo temperature scan with the model's ground state (12 spins and 92 couplings per cell, supercells of some thousands of spins): 29 s on 16 vCPUs (Intel Xeon).", "Together these used 15 vCPU-hours."]}}